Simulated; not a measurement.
{"step": "HCHO* → HCO* + H*", "face": "tetragonal MoSi₂(112)", "about": "Part of a network of reactions for the thermal atomic layer deposition of MoSi2 on itself. The slab was cut from the crystal at rev-vdW-DF2's lattice (a = 3.215, c = 7.867 Å), and is 8.3 Å thick, with its lowest 57% of atoms held and Si outermost. In rev-vdW-DF2 it had the lowest surface energy of 19 endings of 9 low-index faces that aren't polar, each in its smallest cell, at chemical potentials midway between those of the film's equilibria with its two neighbouring solids. In rev-vdW-DF2's tests of this slab with Cl, CO and an adatom, a finer k-mesh than the energies' moved an energy of adsorption by up to 0.02 eV (1.8%), a wider cell (where the site was the same) by 0.03 eV (2.3%), and more held layers by 0.09 eV (7.4%), where the percentages are of those energies' mean size. Its outer atoms shift off their symmetric places, in patterns that lie within 0.02 eV a cell of one another. The film is taken to be this form of the crystal, though it may grow in another, or be amorphous.", "method": "Plane-wave PAW DFT in our DFT code. rev-vdW-DF2 made the structures and vibrations, from starts that learned potentials proposed, and r²SCAN+rVV10, optB88-vdW and RPBE are single points on those structures. optB88-vdW is close kin to rev-vdW-DF2, so their agreement shows little, and RPBE has no dispersion, so it binds large fragments too weakly. A star marks what is adsorbed. Each fragment is alone in its cell on a clean face, where a film that grows is crowded and rough. Energies are electronic, with no zero-point energy unless they say so. The slab is Mo24Si60, with its lowest 48 atoms held, in a cell of 1.24 nm² by 25 Å, with a dipole correction. Its k-mesh is 2×2 shifted for structures and 3×3 for energies, which are extrapolated from a Gaussian smearing of 0.2 eV. Each energy had a search for lower electronic states. rev-vdW-DF2's also tested for a magnet, and the other methods have spin only where it found one. Wavenumbers are with the slab held still, so by the reduced mass the stretch of a bond to one of its atoms is too low, by up to about half where that atom is much the lighter. Reactants and products are each at their lowest found, and apart, from runs that aren't among those timed here. Free molecules and solids were relaxed in rev-vdW-DF2 too, in cells and meshes of their own, and each method has one cutoff for them and the slab. Atoms count as bonded within 1.22 times the sum of their covalent radii plus 0.1 Å, and hollows of different stacking aren't told apart.", "search": "The learned potential PET-MAD began 18 scans and 40 guesses with the bonds half made, and refined the lowest, which it also tried at 24 other places. Another learned potential climbed from 32 copies of the lowest tops. DFT tried 2 of the lowest paths, and a lower one may exist. Moves between sites and conformers are taken to be faster than the step. One calculator jumped between all these structures, which is the likely cause of any warning on its trajectory's energy.", "known_errors": ["Against 15 barriers of small molecules on Ru, Rh, Ir and NiAl, derived from measurements (three are those of functionals that match molecular beams, one of them RPBE), the mean absolute error was 0.41 eV (46% of the mean size) in rev-vdW-DF2, 0.50 (55%) in r²SCAN+rVV10, 0.35 (39%) in optB88-vdW and 0.16 (18%) in RPBE. On average rev-vdW-DF2 put the 7 from the gas 0.56 eV (77%) too low, the 5 splittings on the surface 0.29 eV (31%) too low and the 3 recombinations 0.28 eV (22%) too high. In rev-vdW-DF2, 29 differences between them of over 0.2 eV (0.87 on average) were 58% off, and 86% had the right sign. So rev-vdW-DF2 missed our pass mark (0.2 eV and 25%, with differences under 50% off and 85% right in sign). RPBE met it. Trends between faces are barely tested. No measured case had a halogen, a precursor or a large ligand, or was on Mo or a silicide.", "A random 162 steps were searched again on PET-MAD alone, about three times as hard and from another seed. In rev-vdW-DF2 its top was over 0.1 eV lower (about 14% of a typical barrier) in 24, and that much higher in 11. Only 10 of the lower ones were converged saddles that lead to the products, and those were at most 0.5 eV lower.", "As a test of the program alone, VASP made r²SCAN+rVV10 single points on the same structures for 1099 steps of smaller fragments without spin. Its barriers differed from our DFT code's by a mean 0.004 eV (0.6% of their mean size), and by at most 0.03."], "outcome": "The top is a saddle that was converged on DFT's forces, with a negative curvature along its mode. DFT relaxations from its two sides gave the structures before and after it. Those could stop at 0.05 eV/Å, so either may be a shelf and no true minimum.", "top_above_the_reactants_eV": {"rev-vdW-DF2": 1.14, "r²SCAN+rVV10": 1.24, "optB88-vdW": 1.23, "RPBE": 1.27, "range": "0.13 eV, 11% of their mean size (0.10 eV without RPBE)"}, "top_above_the_free_molecule_eV": {"rev-vdW-DF2": -0.65, "r²SCAN+rVV10": -0.78, "optB88-vdW": -0.59, "RPBE": 0.09, "range": "0.87 eV, 165% of their mean size (0.19 eV without RPBE)", "signs": "differ, but only by RPBE's"}, "reaction_energy_eV": {"rev-vdW-DF2": 0.23, "r²SCAN+rVV10": 0.22, "optB88-vdW": 0.25, "RPBE": 0.29, "range": "0.07 eV, 28% of their mean size (0.03 eV without RPBE)", "signs": "agree"}, "rates": {"about": "By transition-state theory, at kT/h over the highest in free energy of the top and the two sides, with no tunnelling, diffusion or count of equivalent paths. Where two fragments meet, a constant is per site, and is to be multiplied by both coverages. The adsorbate's atoms vibrate harmonically on a rigid slab, with imaginary modes and those under 50 cm⁻¹ raised to that, which understates the entropy of what is loosely bound.", "°C": [200, 300, 400], "forward": {"rev-vdW-DF2_zero_point_change_to_the_top_eV": -0.18, "rev-vdW-DF2_prefactor_over_the_top_at_300_°C_per_s": "5.4e+12", "log10_rate_constant_per_s": {"rev-vdW-DF2": [2.4, 4.3, 5.6], "r²SCAN+rVV10": [1.4, 3.5, 4.9], "optB88-vdW": [1.5, 3.5, 4.9], "RPBE": [1.0, 3.1, 4.6], "range": [1.4, 1.2, 1.0], "range_without_RPBE": [1.0, 0.8, 0.7]}}, "backward": {"rev-vdW-DF2_zero_point_change_to_the_top_eV": -0.05, "rev-vdW-DF2_prefactor_over_the_top_at_300_°C_per_s": "8.5e+12", "log10_rate_constant_per_s": {"rev-vdW-DF2": [3.7, 5.4, 6.5], "r²SCAN+rVV10": [2.6, 4.4, 5.7], "optB88-vdW": [3.0, 4.8, 6.0], "RPBE": [3.0, 4.8, 6.0], "range": [1.1, 1.0, 0.8], "range_without_RPBE": [1.1, 1.0, 0.8]}}, "from_the_gas": {"about": "Of an ideal gas that is trapped at every collision, and then either leaves or takes this step, on 15 sites a nm².", "collisions_per_site_and_s_at_10_Pa": [15000.0, 13000.0, 12000.0], "log10_chance_per_collision": {"rev-vdW-DF2": [0.0, 0.0, 0.0], "r²SCAN+rVV10": [0.0, 0.0, 0.0], "optB88-vdW": [0.0, 0.0, -0.1], "RPBE": [-4.7, -4.6, -4.5], "range": [4.7, 4.6, 4.5], "range_without_RPBE": [0.0, 0.0, 0.1]}}}, "in_rev-vdW-DF2": {"apart": {"HCHO*": "C to 1 Si; O to 1 Si", "HCO*": "C to 1 Mo and 2 Si; O to 1 Si", "H*": "H to 1 Si"}, "along_the_path": {"before": {"eV_against_the_top_on_the_structures_mesh": -1.09, "parting_C1–H3_Å": 1.11, "bonded": "C to 1 Si; O to 1 Si"}, "top": {"eV_against_the_top_on_the_structures_mesh": 0.0, "parting_C1–H3_Å": 1.75, "bonded": "C to 1 Mo and 2 Si; H to 1 Mo; O to 1 Si"}, "after": {"eV_against_the_top_on_the_structures_mesh": -0.33, "parting_C1–H3_Å": 2.59, "bonded": "C to 1 Mo and 2 Si; H to 1 Mo and 1 Si; O to 1 Si"}}, "at_the_top": {"bonds_to_the_slab_Å": {"C1–Si(s)": [1.9, 2.43], "C1–Mo(s)": [2.4], "H3–Mo(s)": [1.8], "O4–Si(s)": [1.7]}, "own_bonds_Å": {"C1–H2": 1.1, "C1–O4": 1.4}, "bader_charge_e": -1.73, "bader_charges_e": {"C1": -0.31, "H2": 0.06, "H3": -0.19, "O4": -1.3}, "work_function_eV": {"clean": 4.58, "with_it": 4.65}, "d_band_centre_of_the_bonded_atoms_when_clean_eV": -0.28, "largest_move_of_a_slab_atom_Å": 0.5, "wavenumbers_cm-1": "719i 209 294 357 422 533 601 919 978 1237 1547 2928", "structure_Å": "C1 0.00 0.00 0.84; H2 -0.74 -0.21 1.63; H3 -0.13 -1.73 0.62; O4 1.25 0.25 1.41; Mo(s) 0.21 -1.37 -1.11; Si(s) -0.73 1.19 -0.45; Si(s) 2.30 0.05 0.09"}}, "notes": ["No barrier was sought between the gas and its adsorbed state."], "run_times": ["a search for a fragment's poses with the learned potential PET-MAD (88 atoms): 297 s on 16 vCPUs (AMD EPYC).", "a search for a step's saddles with the learned potential PET-MAD (88 atoms): 696 s on 16 vCPUs (AMD EPYC).", "rev-vdW-DF2 search for a saddle and its ends in our DFT code, with the learned potential PET-MAD choosing the steps (88 atoms): 765 s on 16 vCPUs (AMD EPYC).", "rev-vdW-DF2 relaxation of a slab in our DFT code (84 atoms): 23 s on 16 vCPUs (AMD EPYC).", "rev-vdW-DF2 single point on a slab in our DFT code, with a search for lower electronic states, 3 runs (84 to 88 atoms): 16 to 350 s each on 16 vCPUs (AMD EPYC).", "r²SCAN+rVV10 single point on a slab in our DFT code, with a search for lower electronic states, 2 runs (84 to 88 atoms): 92 to 147 s each on 16 vCPUs (AMD EPYC).", "optB88-vdW single point on a slab in our DFT code, with a search for lower electronic states, 2 runs (84 to 88 atoms): 29 to 61 s each on 16 vCPUs (AMD EPYC).", "RPBE single point on a slab in our DFT code, with a search for lower electronic states, 2 runs (84 to 88 atoms): 41 to 42 s each on 16 vCPUs (AMD EPYC).", "searches for saddles and their ends with a learned potential, and not DFT (88 atoms): 12 s on one shared H100.", "rev-vdW-DF2 force constants of an adsorbate by finite differences in our DFT code (88 atoms): 379 s on 16 vCPUs (AMD EPYC)."]}